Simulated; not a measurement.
{"formula": "TiCuGeAs", "space_group": "P4/nmm", "property": "plasma frequency and Fermi velocity", "method": {"name": "r²SCAN", "program": "The DFT code and BoltzTraP2 26.3.1", "known_error": "In our tests on 28 metals, its plasma frequencies missed the measured ones by 13% in the median and were mostly too high, most of all in the magnets Fe and FeSn, at 1.7 and 2.6 times the measured."}, "notes": ["BoltzTraP2 interpolated the bands from 2639 irreducible k-points. The sums over the Fermi surface are at 300 K, without spin–orbit coupling. The plasma frequency is Drude's, unscreened. All electrons are taken to have one mean free path λ, which isn't calculated. Correlations that make electrons heavier are left out."], "values": {"plasma_frequency_eV": 2.92, "rms_fermi_velocity_1e5_m_per_s": 4.92, "resistivity_times_mean_free_path_1e-16_ohm_m2": 29.6, "lowest_plasma_frequency_eV": 1.81, "highest_plasma_frequency_eV": 3.34, "resistivity_times_mean_free_path_along_best_axis_1e-16_ohm_m2": 23.9, "resistivity_times_mean_free_path_along_worst_axis_1e-16_ohm_m2": 57.1}, "structure": {"origin_choice": 2, "cell": {"a": 3.605, "c": 9.329}, "sites": [["Ti", "2c", 0.25, 0.25, 0.2786], ["Cu", "2a", 0.75, 0.25, 0], ["Ge", "2b", 0.75, 0.25, 0.5], ["As", "2c", 0.25, 0.25, 0.815]], "relaxed_in": "r²SCAN", "starting_structure": "a calculated one from the Materials Project"}, "ground_state": {"method": "r²SCAN", "program": "dft", "energy_above_hull_meV_per_atom": 72, "magnetic_order": "none"}, "notes_on_the_results": {"notes": ["The plasma frequency is 3.34 eV in the ab plane and 1.81 along c, with a root mean square of 2.92. On their own k-mesh, these sums have 0.20 states per eV and atom at the Fermi level.", "The resistivity times λ is 23.9 × 10⁻¹⁶ Ω m² in the ab plane and 57.1 along c, with a harmonic mean of 29.6."]}, "run_times": {"this_property": ["r²SCAN single point with band energies, 2 runs (8 atoms, 384 k-points): 10 s (bands at 72 k-points) and 11 s (bands at 165 k-points) on 4 vCPUs (AMD EPYC).", "r²SCAN single point with band energies, 8 runs (8 atoms, 384 k-points): from 8 s (bands at 400 k-points) to 18 s (bands at 1,320 k-points) on 16 vCPUs, summing to 1.7 min.", "BoltzTraP2, band interpolation and Boltzmann transport, 5 runs (8 atoms, 4 bands): from 3 s (72 irreducible k-points) to 57 s (2,639 irreducible k-points) on 4 vCPUs, summing to 77 s.", "Together these used 33 vCPU-minutes."]}}